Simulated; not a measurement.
{"formula": "C11H11N3S2", "space_group": "P-1", "property": "band gap", "method": {"name": "HSE06, without phonons or spin–orbit coupling, but for the values that name the coupling", "program": "dft", "known_error": ""}, "notes": ["HSE06's band edges were sought on its k-mesh, at points where the ground state's bands lie at or near their edges, and where its own levels pointed to a narrower gap. So a place that symmetry doesn't fix is usually taken from those bands, and is only rough.", "Coordinates of k are in the reciprocal axes of the conventional cell."], "values": {"band_gap_eV": 3.71, "gap_type": "indirect", "valence_top_at": "near k = (0.11, −0.3, 0.5)", "conduction_bottom_at": "Γ", "least_direct_gap_eV": 3.74, "least_direct_gap_at": "Γ", "band_gap_with_spin_orbit_eV": 3.71}, "structure": {"cell": {"a": 6.522, "b": 8.012, "c": 11.233, "alpha": 84.7, "beta": 77.43, "gamma": 71.12}, "sites": [["C", "2i", 0.0131, 0.2182, 0.4921], ["C", "2i", 0.0672, 0.3271, 0.395], ["C", "2i", 0.1475, 0.1592, 0.5778], ["C", "2i", 0.2358, 0.8348, 0.9355], ["C", "2i", 0.2552, 0.3787, 0.3831], ["C", "2i", 0.3368, 0.2087, 0.5663], ["C", "2i", 0.3181, 0.4937, 0.277], ["C", "2i", 0.3205, 0.7387, 0.8133], ["C", "2i", 0.3891, 0.3185, 0.4694], ["C", "2i", 0.4011, 0.3554, 0.0765], ["C", "2i", 0.4749, 0.8165, 0.093], ["H", "2i", 0.0386, 0.624, 0.6712], ["H", "2i", 0.1021, 0.0761, 0.6541], ["H", "2i", 0.1341, 0.8213, 0.4981], ["H", "2i", 0.099, 0.797, 0.9926], ["H", "2i", 0.1886, 0.9778, 0.9238], ["H", "2i", 0.1726, 0.5791, 0.244], ["H", "2i", 0.2072, 0.672, 0.7978], ["H", "2i", 0.3449, 0.8298, 0.7368], ["H", "2i", 0.4009, 0.5788, 0.3043], ["H", "2i", 0.4442, 0.1603, 0.6319], ["H", "2i", 0.4648, 0.6405, 0.5394], ["N", "2i", 0.2169, 0.4211, 0.0368], ["N", "2i", 0.429, 0.7712, 0.9914], ["N", "2i", 0.4669, 0.3913, 0.1741], ["S", "2i", 0.2542, 0.318, 0.9053], ["S", "2i", 0.3093, 0.9677, 0.1923]], "relaxed_in": "r²SCAN+rVV10", "starting_structure": "a measured one from the Crystallography Open Database"}, "ground_state": {"method": "r²SCAN+rVV10", "program": "dft", "energy_above_hull_meV_per_atom": 214, "band_gap_eV": 2.96, "magnetic_order": "none"}, "notes_on_the_results": {"notes": ["Spin–orbit coupling doesn't change the gap in r²SCAN on this structure, and so is taken not to change HSE06's."]}, "run_times": {"this_property": ["HSE06 single point with band energies (54 atoms, 18 k-points, bands at 7 k-points): 41 s on 32 vCPUs (Intel Xeon).", "r²SCAN single point, 2 runs (54 atoms): 8 s (18 k-points) and 30 s (90 k-points) on 16 vCPUs (Intel Xeon).", "r²SCAN single point with band energies, 3 runs (54 atoms, 18 k-points): from 6 s (bands at 22 k-points) to 36 s (bands at 110 k-points) on 16 vCPUs, summing to 57 s.", "r²SCAN+SOC single point with band energies (54 atoms, 18 k-points, with a search for the band edges over many further k-points): 54 s on 16 vCPUs (Intel Xeon).", "Together these used 62 vCPU-minutes.", "Of these, the runs added for a study of the band edges with spin–orbit coupling (methods run: r²SCAN, r²SCAN+SOC) used 40 vCPU-minutes.", "A calculation may also rest on runs that weren't added for it."]}}